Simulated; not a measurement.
{"formula": "K2TcO2F4", "space_group": "C2/m", "property": "electric field gradients and quadrupole couplings", "method": {"name": "r²SCAN", "program": "dft", "known_error": "In our tests on 74 crystals, none a known magnet or with a U, 83 quadrupole couplings lay typically 10% from the measured ones, but small ones can be far off, and in four salts with nearly degenerate d orbitals Fe's Mössbauer splittings were mostly 1.6 to 3 times too large."}, "notes": ["The gradients are for atoms at rest. Vzz is the tensor's principal value of largest size. A coupling is the size of eQVzz/h, for the isotope's tabulated quadrupole moment Q (Stone, IAEA, INDC(NDS)-0833, 2021).", "The gradients are those of the magnetic state, whose order, uneven filling of the orbitals or slight distortion can give a site a gradient or an asymmetry that the structure's symmetry forbids. Where it makes a site's atoms differ, the largest is given. An NQR line leaves out the hyperfine field of that order, which would split it.", "The remaining notes are on the crystal's structure and ground state.", "r²SCAN can choose the wrong magnetic order, or give one to a crystal that really has none."], "caution": "The crystal's structure or ground state is in some doubt; see the notes after the results.", "values": {"sites": {"K": {"Vzz_1e21_V_per_m2": -0.52, "asymmetry": 0.63, "Vzz_axis": "towards a neighbouring O", "isotope": "39K", "quadrupole_coupling_size_MHz": 0.762, "highest_NQR_line_MHz": 0.405}, "Tc": {"Vzz_1e21_V_per_m2": -36.6, "asymmetry": 0.04, "isotope": "99Tc", "quadrupole_coupling_size_MHz": 114, "highest_NQR_line_MHz": 19.0}, "O": {"Vzz_1e21_V_per_m2": -7.47, "asymmetry": 0.01, "isotope": "17O", "quadrupole_coupling_size_MHz": 4.62, "highest_NQR_line_MHz": 1.39}, "F": {"Vzz_1e21_V_per_m2": 11.7, "asymmetry": 0.29}}}, "structure": {"cell": {"a": 9.862, "b": 5.82, "c": 4.642, "beta": 91.85}, "sites": [["K", "4i", 0.3346, 0, 0.699], ["Tc", "2a", 0, 0, 0], ["O", "4i", 0.1421, 0, 0.2346], ["F", "8j", 0.0841, 0.2441, 0.7792]], "relaxed_in": "r²SCAN", "starting_structure": "a calculated one from the Alexandria database"}, "ground_state": {"method": "r²SCAN", "program": "dft", "energy_above_hull_meV_per_atom": 47, "magnetic_order": "antiferromagnetic"}, "notes_on_the_results": {"notes": ["The remaining notes are on the crystal's structure and ground state.", "Without a U, the gap in r²SCAN of a compound with moments on an open d shell can be several times too narrow."]}, "run_times": {"this_property": ["r²SCAN single point with electric field gradients (18 atoms, 168 k-points, spin-polarised): 37 s on 16 vCPUs (Intel Xeon)."]}}